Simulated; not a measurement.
{"formula": "C8H12ClN3O3S", "space_group": "P2_1", "property": "effective masses", "method": {"name": "r²SCAN+rVV10 without spin–orbit coupling or phonons, as the bare bands' conductivity masses, averaged over each edge's carriers at 300 K", "program": "The DFT code and BoltzTraP2 26.3.1"}, "notes": ["A carrier's mass is the harmonic mean over directions.", "The distance to the next band is the least at one k-point, among the states within 0.1 eV of the edge.", "Values are capped at 50 mₑ. A heavier mass is only rough, and the interpolation's noise can make it far too light.", "Coordinates of k are in the reciprocal axes of the conventional cell.", "The remaining notes are on the crystal's structure and ground state.", "In a crystal of molecules, the gap in r²SCAN+rVV10 was typically 35 to 45% narrower than by G₀W₀ in our tests."], "caution": "Some of these results are doubtful; see the notes after them.", "values": {"electron_mass_mₑ": 4.5, "electron_masses_by_direction_mₑ": {"along a": 1.6, "normal to the ab plane": 49, "along b": "over 50"}, "electron_density_of_states_mass_mₑ": 9.7, "effective_density_of_conduction_states_at_300_K_per_cm3": 7.6e+20, "conduction_bottom_at": "zone-boundary point k = (0.5, 0, 0)", "distance_to_the_next_conduction_band_eV": 0.0, "hole_mass_mₑ": 5.8, "hole_masses_by_direction_mₑ": {"along a": 2.5, "normal to the ab plane": 10, "along b": "over 50"}, "hole_density_of_states_mass_mₑ": 6.8, "effective_density_of_valence_states_at_300_K_per_cm3": 4.4e+20, "valence_top_at": "zone-boundary point k = (0.5, 0, −0.5)", "distance_to_the_next_valence_band_eV": 0.0}, "structure": {"cell": {"a": 5.541, "b": 11.852, "c": 8.276, "beta": 104.9}, "sites": [["C", "2a", 0.0057, 0, 0.1706], ["C", "2a", 0.0379, 0.7652, 0.1457], ["C", "2a", 0.0866, 0.5149, 0.4758], ["C", "2a", 0.1119, 0.314, 0.7681], ["C", "2a", 0.1787, 0.8365, 0.0675], ["C", "2a", 0.2659, 0.4827, 0.6425], ["C", "2a", 0.386, 0.3695, 0.441], ["C", "2a", 0.4766, 0.25, 0.4316], ["H", "2a", 0.0486, 0.6747, 0.134], ["H", "2a", 0.0931, 0.0447, 0.5114], ["H", "2a", 0.1717, 0.5793, 0.4137], ["H", "2a", 0.231, 0.265, 0.71], ["H", "2a", 0.2427, 0.0016, 0.0139], ["H", "2a", 0.2692, 0.1839, 0.2254], ["H", "2a", 0.3581, 0.5565, 0.7103], ["H", "2a", 0.322, 0.7489, 0.5119], ["H", "2a", 0.3693, 0.7152, 0.9816], ["H", "2a", 0.387, 0.1921, 0.5021], ["H", "2a", 0.4234, 0.8538, 0.9243], ["H", "2a", 0.4771, 0.426, 0.37], ["O", "2a", 0.0012, 0.1027, 0.1896], ["O", "2a", 0.4439, 0.4072, 0.6126], ["O", "2a", 0.4356, 0.2176, 0.2623], ["N", "2a", 0.1264, 0.4278, 0.7531], ["N", "2a", 0.1441, 0.9497, 0.0761], ["N", "2a", 0.338, 0.7996, 0.9871], ["S", "2a", 0.0516, 0.3856, 0.3575], ["Cl", "2a", 0.4758, 0.0536, 0.8685]], "relaxed_in": "r²SCAN+rVV10", "starting_structure": "a measured one from the Crystallography Open Database"}, "ground_state": {"method": "r²SCAN+rVV10", "program": "dft", "energy_above_hull_meV_per_atom": 204, "magnetic_order": "none"}, "notes_on_the_results": {"notes": ["Electrons, whose edge lies at the zone-boundary point k = (0.5, 0, 0): 1.56 mₑ along a, 49.3 normal to the ab plane and 810 along b, with a harmonic mean of 4.53. Their density-of-states mass, with all bands and valleys, is 9.71 mₑ. At the edge's own wavevector, the next band lies 0.01 eV higher. Among the states within 0.1 eV of the edge, that vertical distance falls to zero.", "Holes, whose edge lies at the zone-boundary point k = (0.5, 0, −0.5): 2.46 mₑ along a, 10.3 normal to the ab plane and 67 along b, with a harmonic mean of 5.78. Their density-of-states mass, with all bands and valleys, is 6.78 mₑ. At the edge's own wavevector, the next band lies 0.03 eV lower. Among the states within 0.1 eV of the edge, that vertical distance falls to zero.", "HSE06 puts the conduction bottom at zone-boundary point k = (0.5, 0.5, 0), so the electrons' masses may differ from these."], "on_the_method": {"known_error": "We have no test on crystals of molecules or on bands as narrow as its electrons' and holes', whose masses depend strongly on the functional, and whose real carriers often hop as small polarons."}}, "run_times": {"this_property": ["r²SCAN+rVV10 single point with band energies, 5 runs (56 atoms, 24 k-points): from 17 s (bands at 1 k-point) to 3.4 min (bands at 320 k-points) on 16 vCPUs (Intel Xeon), summing to 7.5 min.", "BoltzTraP2, band interpolation and Boltzmann transport (56 atoms, 4 bands, 136 irreducible k-points): 2 s on 4 vCPUs (Intel Xeon).", "Together these used 2.0 vCPU-hours."]}}